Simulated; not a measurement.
{"formula": "Ti8CN4", "space_group": "P-4m2", "property": "orbital make-up of the electronic states", "method": {"name": "r²SCAN, with Löwdin's projections of the states", "program": "our DFT code", "known_error": "In our tests on 61 crystals, our DFT code and VASP agreed within 0.05 eV on a centre and 1 point on a share nine times in ten, but another choice of orbitals often changes a share by 10 to 60% of itself, and typically moves a centre by 0.1 eV, or by 0.3 for an early metal's d and 0.7 for a metal's p."}, "notes": ["Our DFT code projects the states on free atoms' orbitals, made orthogonal by Löwdin's method, and our own script averages over energy, so counts and shares are approximate.", "A shell's centre is the mean energy of the middle 80% of its filled states, over all its element's atoms, and its marks are the means around their 10% and 90% points. Its count includes its share of the bonds, so a formally empty shell has one too.", "What a shell has below the lowest energy that is counted, as in the 2s bands of N, O and F, is left out, so its count can be short.", "Energies are from the Fermi level, and states are counted down to −12 eV. A shell may have gaps between its marks, so its centre is a mean and needn't be a level. Weight in a distant band can pull a mark far out, and the centre too.", "Densities of states are of both spins, and are converged to about 5%, except beside narrow peaks and in dips. Those at the Fermi level are averaged over about 0.1 eV, so beside a steep edge they take in its tail.", "The rest of the states lies in shells that aren't named, such as most elements' outer s, or in no orbital, as between the atoms. Most metals' empty p shells aren't projected on, so their neighbours' counts and shares take in part of that weight."], "caution": "The crystal's structure or ground state is in some doubt; see the notes after the results.", "structure": {"cell": {"a": 4.198, "c": 8.62}, "sites": [["Ti", "2e", 0, 0, 0.2569], ["Ti", "2f", 0.5, 0.5, 0.24], ["Ti", "2g", 0, 0.5, 0.0172], ["Ti", "2g", 0, 0.5, 0.4849], ["C", "1a", 0, 0, 0], ["N", "1b", 0.5, 0.5, 0], ["N", "1d", 0, 0, 0.5], ["N", "2g", 0, 0.5, 0.2493]], "relaxed_in": "r²SCAN", "starting_structure": "a calculated one, made by putting other elements into a structure from the Materials Project or the Crystallography Open Database and relaxing it with the learned potential PET-OMat"}, "values": {"filled_shells": {"Ti 3d": {"electrons_per_atom": 2.7, "centre_eV": -2.56, "lower_mark_eV": -6.0, "upper_mark_eV": -0.4}, "C 2p": {"electrons_per_atom": 3.4, "centre_eV": -3.64, "lower_mark_eV": -5.6, "upper_mark_eV": -1.9}, "N 2p": {"electrons_per_atom": 4.2, "centre_eV": -5.42, "lower_mark_eV": -6.6, "upper_mark_eV": -4.1}}, "states_at_the_fermi_level_per_eV_per_atom": 0.56, "mean_states_per_eV_per_atom_in_ranges_from_the_fermi_level": {"−1.5 to 0 eV": 0.54, "−0.3 to 0 eV": 0.46, "0 to 0.3 eV": 0.55, "0 to 1.5 eV": 0.67}, "shares_at_the_fermi_level_percent": {"Ti 3d": 90, "N 2p": 4, "C 2p": 2, "the rest": 4}, "states_at_the_fermi_level_per_eV_per_atom_of_its_element": {"Ti 3d": 0.83, "C 2p": 0.17, "N 2p": 0.068}}, "ground_state": {"method": "r²SCAN", "program": "our DFT code", "energy_above_hull_meV_per_atom": 55, "magnetic_order": "none"}, "notes_on_the_results": {"notes": ["Within 1.5 eV of the Fermi level the density of states, per eV and atom and averaged over about 0.1 eV, is highest (0.83) at +1.35 eV. Within 1.5 eV of the Fermi level it is lowest (0.34) at −0.30 eV.", "The remaining notes are on the crystal's structure and ground state.", "Another structure of this formula, one from Alexandria in space group R-3m, lies 24 meV per atom below the crystal."]}, "run_times": {"this_property": ["Our DFT code, r²SCAN single point with density of states (13 atoms, 324 k-points, 2,048-point k-mesh for the density of states): 29 s on 16 vCPUs (AMD EPYC)."]}}